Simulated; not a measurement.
{"formula": "Mn2(CO3)3", "space_group": "P1", "property": "Bader charges", "method": {"name": "r²SCAN+U (U = 1.7 eV on Mn), with Bader's analysis of the density", "program": "our DFT code", "known_error": "In our tests on over 100 crystals, our DFT code's and VASP's mean charges of an element differed by 0.01 e in the median, and by about 0.3 e at most, in perchlorates, where our DFT code's match a calculation with all the electrons."}, "notes": ["Sites are numbered by element in the order of the structure's list, and are given only where an element's atoms differ by 0.05 e or more.", "A Bader charge is not an oxidation state: in a salt it's usually smaller, and in an alloy it also counts how the atoms share the space.", "Our own script averages the atoms' charges, and gives any maximum of the density on a bond between two like atoms of a non-metal or metalloid to those atoms.", "The remaining notes are on the crystal's structure and ground state.", "In our tests on oxides, the gap in r²SCAN with a U missed measured ones by 0.5 eV on average, and was about as often too wide as too narrow.", "r²SCAN+U can choose the wrong magnetic order, or give one to a crystal that really has none."], "caution": "The crystal's structure or ground state is in some doubt; see the notes after the results.", "structure": {"cell": {"a": 7.558, "b": 7.527, "c": 7.578, "alpha": 105.7, "beta": 107.65, "gamma": 106.72}, "sites": [["Mn", "1a", 0, 0, 0], ["Mn", "1a", 0.0531, 0.5209, 0.3805], ["Mn", "1a", 0.3933, 0.0662, 0.5427], ["Mn", "1a", 0.5145, 0.3849, 0.0631], ["C", "1a", 0.1368, 0.9335, 0.7486], ["C", "1a", 0.3191, 0.4298, 0.6804], ["C", "1a", 0.4176, 0.6775, 0.3222], ["C", "1a", 0.6785, 0.3168, 0.4277], ["C", "1a", 0.7568, 0.1692, 0.9542], ["C", "1a", 0.9371, 0.7698, 0.1555], ["O", "1a", 0.0013, 0.7947, 0.7526], ["O", "1a", 0.1225, 0.8925, 0.2062], ["O", "1a", 0.1982, 0.8982, 0.6067], ["O", "1a", 0.208, 0.1126, 0.8945], ["O", "1a", 0.261, 0.5564, 0.625], ["O", "1a", 0.2364, 0.5419, 0.2565], ["O", "1a", 0.268, 0.2542, 0.5482], ["O", "1a", 0.4265, 0.4887, 0.8673], ["O", "1a", 0.4795, 0.857, 0.4443], ["O", "1a", 0.5379, 0.2632, 0.2527], ["O", "1a", 0.5423, 0.6273, 0.2605], ["O", "1a", 0.5989, 0.2089, 0.8923], ["O", "1a", 0.6313, 0.2556, 0.5551], ["O", "1a", 0.8027, 0.808, 0.0395], ["O", "1a", 0.7905, 0.0512, 0.8245], ["O", "1a", 0.8633, 0.4275, 0.4855], ["O", "1a", 0.8789, 0.2361, 0.1385], ["O", "1a", 0.8858, 0.6219, 0.2053]], "relaxed_in": "r²SCAN+U (U = 1.7 eV on Mn)", "starting_structure": "a calculated one from the Materials Project"}, "values": {"mean_charges_e": {"Mn": 1.89, "C": 2.4, "O": -1.22}, "charges_of_unlike_sites_e": {"Mn1": 1.82, "Mn2": 1.92, "Mn3": 1.92, "Mn4": 1.91, "C1": 2.36, "C2": 2.42, "C3": 2.42, "C4": 2.42, "C5": 2.38, "C6": 2.37, "O1": -1.22, "O2": -1.22, "O3": -1.25, "O4": -1.24, "O5": -1.19, "O6": -1.21, "O7": -1.23, "O8": -1.22, "O9": -1.24, "O10": -1.22, "O11": -1.19, "O12": -1.26, "O13": -1.19, "O14": -1.13, "O15": -1.17, "O16": -1.22, "O17": -1.3, "O18": -1.27}, "mean_basin_volumes_Å3": {"Mn": 8.9, "C": 3.3, "O": 15.0}}, "ground_state": {"method": "r²SCAN+U", "program": "our DFT code", "energy_above_hull_meV_per_atom": 70, "magnetic_order": "antiferromagnetic"}, "notes_on_the_results": {"notes": ["The basins leave out 10% of the cell, where the density is under 0.001 electrons per bohr³.", "The remaining notes are on the crystal's structure and ground state.", "The crystal's relaxation moved far from the starting structure."]}, "run_times": {"this_property": ["Our DFT code, r²SCAN+U single point with Bader charges (56 atoms, 64 k-points, spin-polarised): 5.8 min on 16 vCPUs (AMD EPYC)."]}}